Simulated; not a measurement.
{"material": "Sb(0001) on BaO-ended BaZrO₃(001) (cubic perovskite structure)", "family": "metal films on oxides and halides", "design": {"metal": "Sb(0001)", "substrate": "BaZrO3(001):BaO"}, "interface": "Sb(0001) on BaO-ended BaZrO₃(001) (cubic perovskite structure)", "metal_structure": "α-arsenic", "model": "A clean film on a clean face, at 0 K. It is strained to a common cell with at least six of its atoms to a layer, and never to a smaller one or a multiple of that, even where the two lattices match, so it usually meets the face at many different sites. The work of adhesion is the work to part them, or twice the metal's surface energy if that is less. The contact angle follows from it by the Young–Dupré equation.", "method": "r²SCAN+rVV10 with PAW, in the DFT code. The learned potential PET-MAD searched for the face's reconstruction and the film's placing, and DFT relaxed the lowest that it found, with the ceramic's lower half held and the film's outer layers rigid. There is no dipole correction. The metal's surface energy is for the film's own strain, by r²SCAN+rVV10, with its own PAW datasets and a smooth cutoff centred on 300 eV. The crystal was strained in the plane as the film is, and its planes' spacing was relaxed. A slab of eight such planes, with one cell in the plane and so no room to reconstruct, was relaxed along its normal, and counted from that crystal. Left free, its planes had moved sideways by under 0.5 Å. With no strain that method gives 0.29 J/m², against 0.30 at 450 eV in the DFT code. Each material's crystal and the ceramic's surface energy were calculated once beforehand, and aren't among this design's timed runs. The crystals are from the DFT code, and a surface energy whose method isn't given above is from the DFT code.", "check_against_measurements": {"summary": "The work of adhesion was compared with published wetting, mostly read at second hand (Harding 1970, Ogino 1973, Li 1992, Gladkikh 2015, and others). Nearly all is of liquid drops, whose works were divided by 0.78, the median ratio of the liquids' measured tensions to the calculated surface energies. On 46 pairs, changes were 0.73 J/m² off, against 0.84 for predicting none, but changes of substrate alone were no better than predicting none, and Fe, Co and Ni on silica came out about 1 J/m² too low. So the least change is supported only for a change of metal. A single contact angle, fitted to all pairs, does better, at 0.60. Pairs that reacted in the laboratory were left out, though some are allowed here, such as Ti on MgO. The angle was not scored, and the height and the barrier are unchecked. Three pairs that were found later, on Y₂O₃ and BaTiO₃, were missed by 0.4 to 0.6 J/m², and leave those figures nearly as they are. Only 16 of the listed crystals were compared, so the rest are unchecked, as are films of Sb, Bi and compounds.", "properties": {"work of adhesion": {"bar": "missed, with an error in a change of 0.73 J/m² where at most 0.45 was allowed, and 73% of signs right where 80% were needed", "least_change_taken_as_resolved": "0.8 J/m²"}}, "failed": {"a work of adhesion's change between two substrates": "an error in a change of 0.68 J/m², against a bar of 0.45 and 0.60 for predicting no change"}}, "caution": "Some of these results are doubtful; see the notes after them.", "work_of_adhesion_J_per_m2": 0.32, "work_to_part_J_per_m2": 0.32, "work_to_part_before_sides_relax_J_per_m2": 0.32, "work_to_part_by_PET_MAD_J_per_m2": 0.25, "given_back_as_sides_relax_J_per_m2": {"film": 0.0, "ceramic": 0.0}, "contact_angle_degrees": 73, "metal_surface_energy_J_per_m2": 0.24, "ceramic_surface_energy_mean_of_both_faces_J_per_m2": 1.36, "first_layer_above_highest_ceramic_atom_angstrom": 3.33, "first_layer_to_nearest_ceramic_atom": {"Sb–Ba": {"least_angstrom": 3.65, "mean_angstrom": 3.87, "film_atoms": 8, "film_atoms_near_the_least": 7, "near_means_within_angstrom": 0.35}, "Sb–O": {"least_angstrom": 3.26, "mean_angstrom": 3.74, "film_atoms": 8, "film_atoms_near_the_least": 3, "near_means_within_angstrom": 0.35}, "Sb–Zr": {"least_angstrom": 5.27, "mean_angstrom": 5.62, "film_atoms": 8, "film_atoms_near_the_least": 4, "near_means_within_angstrom": 0.35}}, "in_the_top_angstrom_of_a_cell_of_the_bare_face": "1 O and 1 Ba", "area_angstrom2": 123.1, "film_principal_strains": [-0.021, -0.0311], "angle_as_laid_between_film_shortest_in_plane_bond_and_face_shortest_repeat_degrees": 0.0, "k_mesh": [6, 1, 1], "electron_barrier_with_HSE06_edges_eV": 2.95, "ceramic_HSE06_gap_on_its_mesh_eV": 4.71, "barrier_range_over_the_middle_atoms_eV": 0.59, "barrier_definition": "The bulk's HSE06 conduction edge, lined up on the electrostatic potential at the slab's middle atoms, less the slab's r²SCAN+rVV10 Fermi level. The range is the span of those atoms' line-ups. That span is between single sites of a thin, relaxed slab, and isn't the mean's error. In 173 test designs the innermost atoms alone moved the mean by at most about 0.25 eV.", "crystals": ["Sb is indexed in R-3m, with a = 4.328 Å, c = 11.344 Å, as DFT relaxed it. It started from the Crystallography Open Database's entry 9009655, which PET-MAD relaxed first."], "structure_relaxed_by_PET_MAD": {"cell_angstrom": [[4.193, 0.0, 0.0], [0.0, 29.353, 0.0], [0.0, 0.0, 30.056]], "elements": ["Ba", "Ba", "Ba", "Ba", "Ba", "Ba", "Ba", "O", "O", "O", "O", "O", "O", "O", "Zr", "Zr", "Zr", "Zr", "Zr", "Zr", "Zr", "O", "O", "O", "O", "O", "O", "O", "O", "O", "O", "O", "O", "O", "O", "Ba", "Ba", "Ba", "Ba", "Ba", "Ba", "Ba", "O", "O", "O", "O", "O", "O", "O", "Zr", "Zr", "Zr", "Zr", "Zr", "Zr", "Zr", "O", "O", "O", "O", "O", "O", "O", "O", "O", "O", "O", "O", "O", "O", "Sb", "Sb", "Sb", "Sb", "Sb", "Sb", "Sb", "Sb", "Sb", "Sb", "Sb", "Sb", "Sb", "Sb", "Sb", "Sb", "Sb", "Sb", "Sb", "Sb", "Sb", "Sb", "Sb", "Sb", "Sb", "Sb", "Sb", "Sb", "Sb", "Sb", "Sb", "Sb", "Sb", "Sb", "Sb", "Sb", "Sb", "Sb", "Sb", "Sb", "Sb", "Sb", "Sb", "Sb", "Sb", "Sb", "Sb", "Sb"], "positions_angstrom": [[4.158, 0.002, 11.629], [4.166, 4.194, 11.586], [4.142, 8.4, 11.652], [4.161, 12.592, 11.636], [4.168, 16.774, 11.621], [4.133, 20.961, 11.663], [4.165, 25.161, 11.585], [2.113, 27.268, 11.7], [2.113, 2.088, 11.7], [2.133, 6.273, 11.707], [2.108, 10.486, 11.713], [2.143, 14.661, 11.705], [2.11, 18.903, 11.714], [2.136, 23.077, 11.705], [2.087, 27.261, 9.682], [2.087, 2.093, 9.683], [2.088, 6.297, 9.688], [2.083, 10.486, 9.693], [2.094, 14.675, 9.685], [2.084, 18.877, 9.692], [2.088, 23.057, 9.686], [-0.004, 27.249, 9.634], [-0.003, 2.093, 9.634], [0.0, 6.294, 9.635], [-0.006, 10.483, 9.646], [0.005, 14.678, 9.636], [-0.005, 18.854, 9.646], [0.001, 23.051, 9.635], [2.092, -0.001, 9.629], [2.097, 4.193, 9.634], [2.096, 8.39, 9.654], [2.096, 12.58, 9.639], [2.096, 16.775, 9.665], [2.098, 20.964, 9.638], [2.097, 25.159, 9.634], [0.0, 0.0, 7.491], [0.0, 4.193, 7.491], [0.0, 8.387, 7.491], [0.0, 12.58, 7.491], [0.0, 16.773, 7.491], [0.0, 20.966, 7.491], [0.0, 25.16, 7.491], [2.097, 27.256, 7.491], [2.097, 2.097, 7.491], [2.097, 6.29, 7.491], [2.097, 10.483, 7.491], [2.097, 14.676, 7.491], [2.097, 18.87, 7.491], [2.097, 23.063, 7.491], [2.097, 27.257, 5.516], [2.097, 2.097, 5.516], [2.097, 6.29, 5.516], [2.097, 10.483, 5.516], [2.097, 14.677, 5.516], [2.097, 18.87, 5.516], [2.097, 23.063, 5.516], [4.193, 27.256, 5.502], [4.193, 2.097, 5.502], [4.193, 6.29, 5.502], [4.193, 10.483, 5.502], [4.193, 14.676, 5.502], [4.193, 18.87, 5.502], [4.193, 23.063, 5.502], [2.096, -0.0, 5.5], [2.096, 4.193, 5.5], [2.096, 8.386, 5.5], [2.096, 12.58, 5.5], [2.096, 16.773, 5.5], [2.096, 20.966, 5.5], [2.096, 25.16, 5.5], [3.766, 18.36, 15.143], [5.835, 44.054, 15.05], [3.755, 25.709, 15.234], [5.874, 22.022, 15.109], [3.758, 33.056, 15.238], [5.88, 29.408, 15.167], [3.776, 40.364, 15.153], [5.875, 36.776, 15.111], [5.857, 17.122, 16.69], [3.75, 42.848, 16.662], [5.854, 24.441, 16.737], [3.777, 20.802, 16.694], [5.855, 31.822, 16.769], [3.781, 28.166, 16.734], [5.869, 39.174, 16.73], [3.776, 35.542, 16.691], [5.857, 19.568, 19.264], [3.76, 15.899, 19.264], [5.857, 26.906, 19.264], [3.76, 23.237, 19.264], [5.857, 34.245, 19.264], [3.76, 30.576, 19.264], [5.857, 41.583, 19.264], [3.76, 37.914, 19.264], [3.76, 18.345, 20.774], [5.857, 44.029, 20.774], [3.76, 25.683, 20.774], [5.857, 22.014, 20.774], [3.76, 33.022, 20.774], [5.857, 29.352, 20.774], [3.76, 40.36, 20.774], [5.857, 36.691, 20.774], [5.857, 17.122, 23.045], [3.76, 42.806, 23.045], [5.857, 24.46, 23.045], [3.76, 20.791, 23.045], [5.857, 31.799, 23.045], [3.76, 28.13, 23.045], [5.857, 39.137, 23.045], [3.76, 35.468, 23.045], [5.857, 19.568, 24.556], [3.76, 15.899, 24.556], [5.857, 26.906, 24.556], [3.76, 23.237, 24.556], [5.857, 34.245, 24.556], [3.76, 30.576, 24.556], [5.857, 41.583, 24.556], [3.76, 37.914, 24.556]]}, "structure_relaxed_by_DFT": {"cell_angstrom": [[4.193, 0.0, 0.0], [0.0, 29.353, 0.0], [0.0, 0.0, 30.056]], "elements": ["Ba", "Ba", "Ba", "Ba", "Ba", "Ba", "Ba", "O", "O", "O", "O", "O", "O", "O", "Zr", "Zr", "Zr", "Zr", "Zr", "Zr", "Zr", "O", "O", "O", "O", "O", "O", "O", "O", "O", "O", "O", "O", "O", "O", "Ba", "Ba", "Ba", "Ba", "Ba", "Ba", "Ba", "O", "O", "O", "O", "O", "O", "O", "Zr", "Zr", "Zr", "Zr", "Zr", "Zr", "Zr", "O", "O", "O", "O", "O", "O", "O", "O", "O", "O", "O", "O", "O", "O", "Sb", "Sb", "Sb", "Sb", "Sb", "Sb", "Sb", "Sb", "Sb", "Sb", "Sb", "Sb", "Sb", "Sb", "Sb", "Sb", "Sb", "Sb", "Sb", "Sb", "Sb", "Sb", "Sb", "Sb", "Sb", "Sb", "Sb", "Sb", "Sb", "Sb", "Sb", "Sb", "Sb", "Sb", "Sb", "Sb", "Sb", "Sb", "Sb", "Sb", "Sb", "Sb", "Sb", "Sb", "Sb", "Sb", "Sb", "Sb"], "positions_angstrom": [[4.176, -0.001, 11.588], [4.202, 4.192, 11.544], [4.183, 8.399, 11.586], [4.192, 12.573, 11.575], [4.195, 16.78, 11.574], [4.181, 20.955, 11.594], [4.203, 25.157, 11.544], [2.096, 27.263, 11.694], [2.097, 2.092, 11.692], [2.108, 6.282, 11.698], [2.086, 10.482, 11.697], [2.124, 14.671, 11.702], [2.084, 18.879, 11.7], [2.113, 23.069, 11.696], [2.095, 27.26, 9.676], [2.095, 2.092, 9.676], [2.098, 6.294, 9.676], [2.093, 10.483, 9.676], [2.101, 14.676, 9.674], [2.094, 18.872, 9.678], [2.099, 23.058, 9.675], [-0.001, 27.254, 9.632], [-0.0, 2.097, 9.631], [0.002, 6.305, 9.634], [-0.003, 10.49, 9.639], [0.006, 14.679, 9.638], [-0.003, 18.862, 9.641], [0.004, 23.048, 9.634], [2.096, -0.001, 9.629], [2.098, 4.196, 9.628], [2.096, 8.391, 9.641], [2.098, 12.582, 9.639], [2.098, 16.772, 9.646], [2.097, 20.962, 9.639], [2.099, 25.156, 9.629], [0.0, 0.0, 7.491], [0.0, 4.193, 7.491], [0.0, 8.387, 7.491], [0.0, 12.58, 7.491], [0.0, 16.773, 7.491], [0.0, 20.966, 7.491], [0.0, 25.16, 7.491], [2.097, 27.256, 7.491], [2.097, 2.097, 7.491], [2.097, 6.29, 7.491], [2.097, 10.483, 7.491], [2.097, 14.676, 7.491], [2.097, 18.87, 7.491], [2.097, 23.063, 7.491], [2.097, 27.257, 5.516], [2.097, 2.097, 5.516], [2.097, 6.29, 5.516], [2.097, 10.483, 5.516], [2.097, 14.677, 5.516], [2.097, 18.87, 5.516], [2.097, 23.063, 5.516], [4.193, 27.256, 5.502], [4.193, 2.097, 5.502], [4.193, 6.29, 5.502], [4.193, 10.483, 5.502], [4.193, 14.676, 5.502], [4.193, 18.87, 5.502], [4.193, 23.063, 5.502], [2.096, -0.0, 5.5], [2.096, 4.193, 5.5], [2.096, 8.386, 5.5], [2.096, 12.58, 5.5], [2.096, 16.773, 5.5], [2.096, 20.966, 5.5], [2.096, 25.16, 5.5], [3.743, 18.393, 15.024], [5.844, 44.087, 14.927], [3.732, 25.736, 15.119], [5.858, 22.083, 14.991], [3.734, 33.034, 15.129], [5.872, 29.421, 15.054], [3.745, 40.368, 15.039], [5.865, 36.75, 14.99], [5.84, 17.147, 16.566], [3.745, 42.862, 16.529], [5.831, 24.472, 16.629], [3.758, 20.837, 16.568], [5.835, 31.815, 16.664], [3.77, 28.184, 16.62], [5.844, 39.165, 16.602], [3.763, 35.53, 16.574], [5.848, 19.561, 19.025], [3.751, 15.892, 19.025], [5.848, 26.899, 19.025], [3.751, 23.23, 19.025], [5.848, 34.237, 19.025], [3.751, 30.568, 19.025], [5.848, 41.576, 19.025], [3.751, 37.907, 19.025], [3.751, 18.338, 20.535], [5.848, 44.022, 20.535], [3.751, 25.676, 20.535], [5.848, 22.007, 20.535], [3.751, 33.014, 20.535], [5.848, 29.345, 20.535], [3.751, 40.353, 20.535], [5.848, 36.684, 20.535], [5.848, 17.115, 22.806], [3.751, 42.799, 22.806], [5.848, 24.453, 22.806], [3.751, 20.784, 22.806], [5.848, 31.791, 22.806], [3.751, 28.122, 22.806], [5.848, 39.13, 22.806], [3.751, 35.46, 22.806], [5.848, 19.561, 24.317], [3.751, 15.892, 24.317], [5.848, 26.899, 24.317], [3.751, 23.23, 24.317], [5.848, 34.237, 24.317], [3.751, 30.568, 24.317], [5.848, 41.576, 24.317], [3.751, 37.907, 24.317]]}, "notes_on_the_results": {"warnings": ["To fit the cell, the film's area is reduced by over 5%. The metal's surface energy is that strained film's. The comparison with measurements used unstrained ones, so it doesn't test this one.", "The work to part, the contact angle and any cap on the work of adhesion are the strained film's too. A thick film or a drop would shed the strain, and its values would need a less strained cell."]}, "run_times": ["search of a film's placings with PET-MAD (118 atoms): 102 s on 16 vCPUs (AMD EPYC).", "r²SCAN+rVV10 relaxation of a slab, 5 runs (48 to 118 atoms): 24 to 358 s each on 16 vCPUs (AMD EPYC).", "r²SCAN+rVV10 relaxation of a joined cell (118 atoms): 572 s on 16 vCPUs (Intel Xeon).", "r²SCAN+rVV10 relaxation of a bare slab, 2 runs (70 atoms): 153 to 224 s each on 16 vCPUs (Intel Xeon).", "r²SCAN+rVV10 relaxation of a bare film in the DFT code, 2 runs (48 atoms): 155 to 178 s each on 16 vCPUs (Intel Xeon).", "r²SCAN+rVV10 single point of a crystal (5 atoms): 5 s on 16 vCPUs (AMD EPYC).", "HSE06 single point of a crystal (5 atoms): 6 s on 16 vCPUs (AMD EPYC).", "r²SCAN+rVV10 single point of a joined cell (118 atoms): 122 s on 16 vCPUs (Intel Xeon).", "r²SCAN+rVV10 relaxation of a metal's crystal and slab, 4 runs (8 atoms): 15 to 79 s each on 16 vCPUs (AMD EPYC, Intel Xeon)."]}